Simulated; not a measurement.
{"formula": "VPt3", "space_group": "Pmmn", "property": "altermagnetism and spin splitting", "method": {"name": "r²SCAN", "program": "dft", "known_error": "Its classing of a given order agreed with a second analysis for all 137 antiferromagnets in our tests, so it is as sure as the calculated order and structure."}, "notes": ["In the calculated order, spins are opposed in half of the V–V pairs at 3.86 Å and in all at 4.45 Å. The real crystal's pattern can be another.", "The values leave out spin–orbit coupling.", "The remaining notes are on the crystal's structure and ground state.", "r²SCAN can give a metal moments that are too large, or that the real one lacks, and can choose the wrong order."], "structure": {"origin_choice": 2, "cell": {"a": 4.451, "b": 5.488, "c": 4.809}, "sites": [["V", "2a", 0.25, 0.25, 0.1622], ["Pt", "2b", 0.25, 0.75, 0.1568], ["Pt", "4e", 0.25, 0.0011, 0.667]], "relaxed_in": "r²SCAN", "starting_structure": "a calculated one from the Alexandria database"}, "values": {"is_altermagnet": false, "largest_spin_moment_within_a_sphere_μB": 0.96}, "measured": ["Measured on VPt3 (phase not stated): ordered moment 1 μB (for V, 1.7 K, atomically ordered)."], "ground_state": {"method": "r²SCAN", "program": "dft", "energy_above_hull_meV_per_atom": 23, "magnetic_order": "antiferromagnetic"}, "notes_on_the_results": {"notes": ["It isn't an altermagnet, since a translation takes one spin's atoms to the other's, which makes the two spins' bands the same at every k-point. None of the orders that were searched is one.", "The remaining notes are on the crystal's structure and ground state.", "The crystal lies 23 meV per atom above another structure of this formula, a measured one (COD 1539289) in space group Pm-3m."]}}